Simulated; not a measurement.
{"material": "amorphous Sc₀.₆Sn₀.₄O₁.₇ on GaN", "family": "amorphous insulators on GaN and silicon carbide", "design": {"channel": "GaN", "host": "Sc", "guest": "Sn", "share": 0.4, "nitrogen": 0}, "what": "one cell of amorphous Sc₀.₆Sn₀.₄O₁.₇", "formula": "Sc24Sn16O68", "method": "Quenched from the melt with the learned potential PET-MAD, which also gave the vibrations, and relaxed with its cell in r²SCAN (our DFT code). The gap with vibrations is from one snapshot, so its difference from the gap at rest is noisy. A gap is at Γ. It passes over one filled level for every 20 anions, and up to as many empty ones that are spread over fewer than ten atoms. The optical permittivity is from r²SCAN in VASP.", "check_against_measurements": {"summary": "Barriers for holes were compared with 18 photoemission values from three groups, mostly of simple oxides on GaN. A change of insulator within one group's values was 0.63 eV off, against 1.03 eV for predicting no change, but among the metal oxides alone it was hardly better than predicting no change. Barriers for electrons failed the same check (1.6 eV off, no better than no change), and oxynitrides, the interface's own dipole and the other properties are unchecked.", "properties": {"barrier for holes": {"bar": "missed, with an error in a change of 0.63 eV, where 0.5 was allowed and predicting no change gives 1.03", "least_change_taken_as_resolved": "0.65 eV"}}, "failed": {"barrier for electrons": "an error in a change of 1.63 eV, against a bar of 0.50 and 1.60 for predicting no change"}}, "known_limit": "Against 12 measured cases on GaN and SiC, ten of this method's conduction edges were within about 0.8 eV, as often high as low. MgO's was about 3 eV too low, and that of an oxide of Al and Ti 1.5 eV too high. So a change in the barrier for electrons between insulators was no better than predicting none.", "caveats": ["By our own rule, a cell is partly crystallised if its cations' strongest Bragg peak is over half a perfect crystal's. Glassy ones have 0.15 to 0.4 of it, and some lie between.", "The hybrid's gaps of these glasses can miss those of real films by about 2 eV either way. Silica's is 9.9 eV against a measured 8.9 (Afanas'ev and Stesmans, 2000), and MgO's barriers on GaN are 2.3 eV for holes and 0.1 for electrons, against a measured 1.2 and 2.8 (Supardan and colleagues, 2019)."], "quench_ps": 13.8, "partly_crystallised": false, "density_g_cm3": 4.53, "optical_permittivity_zz": 3.571, "gap_ev": {"r2scan": 3.094, "hse06": 4.096, "dielectric_dependent_pbe0": 5.121, "dielectric_dependent_pbe0_with_vibrations": 4.856}, "cations": {"Sc": {"anions_around": 5.792, "median_bond_angstrom": 2.118}, "Sn": {"anions_around": 5.625, "median_bond_angstrom": 2.054}}, "largest_force_left_ev_angstrom": 0.022, "structure_from_learned_potential": {"lattice_angstrom": [[11.407, 0.0, 0.0], [0.0, 11.407, 0.0], [0.0, 0.0, 11.407]], "sites_fractional": [["O", 0.1188, 0.8056, 0.2948], ["Sc", 0.0529, 0.8794, 0.4458], ["O", 0.6067, 0.7822, 0.0686], ["O", 0.5483, 0.992, 0.1123], ["Sc", 0.1714, 0.6372, 0.5892], ["Sc", 0.0732, 0.7191, 0.1476], ["O", 0.3303, 0.3786, 0.4412], ["O", 0.2332, 0.8042, 0.4937], ["Sc", 0.6557, 0.3317, 0.0568], ["O", 0.7558, 0.366, 0.4813], ["O", 0.7788, 0.0661, 0.5916], ["Sn", 0.3647, 0.9144, 0.5376], ["Sc", 0.6739, 0.4959, 0.5594], ["O", 0.4144, 0.1376, 0.2263], ["O", 0.5657, 0.1916, 0.9821], ["O", 0.563, 0.3489, 0.2057], ["Sc", 0.7914, 0.9988, 0.763], ["Sc", 0.8233, 0.3168, 0.7859], ["O", 0.6483, 0.8908, 0.3499], ["O", 0.2685, 0.7255, 0.1308], ["O", 0.5593, 0.4003, 0.9156], ["O", 0.0033, 0.6222, 0.9869], ["O", 0.5112, 0.4246, 0.5945], ["O", 0.0258, 0.4065, 0.3886], ["O", 0.4998, 0.2046, 0.4296], ["Sc", 0.6198, 0.8035, 0.8948], ["Sn", 0.7856, 0.979, 0.4317], ["O", 0.3476, 0.5707, 0.9177], ["O", 0.2224, 0.3014, 0.2356], ["O", 0.3816, 0.9265, 0.36], ["O", 0.988, 0.3727, 0.8247], ["O", 0.887, 0.755, 0.1302], ["O", 0.396, 0.1081, 0.8502], ["Sc", 0.4165, 0.1085, 0.056], ["Sn", 0.9104, 0.7756, 0.9468], ["Sn", 0.6763, 0.0538, 0.0021], ["O", 0.5448, 0.5408, 0.3991], ["O", 0.9616, 0.9966, 0.7403], ["O", 0.0929, 0.4773, 0.6177], ["O", 0.9567, 0.0348, 0.431], ["Sn", 0.2421, 0.1214, 0.7585], ["O", 0.1969, 0.9566, 0.8211], ["Sc", 0.6609, 0.527, 0.8708], ["Sn", 0.0842, 0.8632, 0.7208], ["O", 0.347, 0.0807, 0.6148], ["O", 0.8675, 0.8278, 0.4623], ["O", 0.3309, 0.5867, 0.6538], ["O", 0.1639, 0.4255, 0.9776], ["Sn", 0.9806, 0.4527, 0.98], ["Sc", 0.4338, 0.2914, 0.8787], ["O", 0.5569, 0.6706, 0.7823], ["Sn", 0.8511, 0.7298, 0.6099], ["Sc", 0.5407, 0.5187, 0.2192], ["Sc", 0.5054, 0.05, 0.7191], ["O", 0.3685, 0.485, 0.1956], ["O", 0.0548, 0.0909, 0.0978], ["Sc", 0.401, 0.2981, 0.2793], ["Sn", 0.2659, 0.547, 0.0682], ["O", 0.7668, 0.1666, 0.1015], ["Sc", 0.4174, 0.2718, 0.5729], ["O", 0.4584, 0.7315, 0.4984], ["O", 0.2563, 0.5975, 0.4117], ["Sn", 0.4038, 0.5342, 0.5024], ["Sn", 0.3635, 0.7, 0.801], ["O", 0.3166, 0.3012, 0.7376], ["O", 0.1203, 0.9742, 0.5845], ["O", 0.4066, 0.8464, 0.7012], ["Sn", 0.7333, 0.6765, 0.1155], ["Sc", 0.1439, 0.3674, 0.7418], ["O", 0.7989, 0.9202, 0.9461], ["O", 0.6465, 0.5292, 0.0734], ["Sc", 0.1697, 0.2643, 0.0753], ["O", 0.616, 0.9824, 0.843], ["O", 0.1254, 0.552, 0.1848], ["O", 0.4371, 0.8052, 0.9267], ["Sc", 0.571, 0.7864, 0.6365], ["Sc", 0.9852, 0.1061, 0.5972], ["Sn", 0.2922, 0.7578, 0.3242], ["Sc", 0.1772, 0.4428, 0.3245], ["Sc", 0.9195, 0.1715, 0.0224], ["Sc", 0.4321, 0.8331, 0.0935], ["O", 0.3441, 0.2688, 0.0255], ["O", 0.9896, 0.3157, 0.085], ["O", 0.7228, 0.45, 0.7278], ["O", 0.6791, 0.6848, 0.5357], ["Sc", 0.5271, 0.0466, 0.321], ["O", 0.0308, 0.7496, 0.5768], ["O", 0.6966, 0.6318, 0.2763], ["Sn", 0.9359, 0.412, 0.5299], ["O", 0.5427, 0.9535, 0.5662], ["O", 0.1903, 0.7243, 0.75], ["O", 0.7345, 0.831, 0.7052], ["O", 0.0662, 0.8422, 0.0027], ["Sc", 0.6694, 0.2122, 0.509], ["O", 0.9029, 0.271, 0.6287], ["O", 0.3059, 0.9696, 0.0689], ["O", 0.4584, 0.7226, 0.2529], ["O", 0.5647, 0.2016, 0.662], ["Sn", 0.1533, 0.9936, 0.9925], ["O", 0.7594, 0.678, 0.9292], ["O", 0.8071, 0.1536, 0.8662], ["Sn", 0.5921, 0.7271, 0.3784], ["O", 0.6957, 0.1111, 0.366], ["O", 0.8568, 0.561, 0.5716], ["O", 0.1194, 0.2079, 0.666], ["O", 0.9447, 0.7613, 0.7762], ["O", 0.1555, 0.1614, 0.9134], ["O", 0.8018, 0.4059, 0.9532]]}, "structure_after_r2scan": {"lattice_angstrom": [[11.35, -0.105, -0.375], [-0.105, 11.394, 0.315], [-0.375, 0.315, 11.547]], "sites_fractional": [["O", 0.123, 0.8037, 0.2898], ["Sc", 0.0439, 0.8839, 0.4348], ["O", 0.5737, 0.7242, 0.0813], ["O", 0.5726, 0.9564, 0.0316], ["Sc", 0.1529, 0.6454, 0.5906], ["Sc", 0.0887, 0.7008, 0.1474], ["O", 0.3003, 0.3838, 0.4757], ["O", 0.2086, 0.7985, 0.5089], ["Sc", 0.688, 0.3295, 0.0609], ["O", 0.7386, 0.3717, 0.4648], ["O", 0.7895, 0.0878, 0.5964], ["Sn", 0.3121, 0.9428, 0.5662], ["Sc", 0.6626, 0.4951, 0.552], ["O", 0.4572, 0.1027, 0.2216], ["O", 0.5808, 0.1998, 0.9734], ["O", 0.5883, 0.3232, 0.2025], ["Sc", 0.8138, 0.9836, 0.7529], ["Sc", 0.8361, 0.3288, 0.7776], ["O", 0.6199, 0.8871, 0.3911], ["O", 0.2619, 0.7053, 0.0927], ["O", 0.5735, 0.4218, 0.9304], ["O", 0.9986, 0.6186, 0.9933], ["O", 0.5042, 0.4335, 0.6039], ["O", 0.0147, 0.3817, 0.3738], ["O", 0.4847, 0.2144, 0.4306], ["Sc", 0.588, 0.8073, 0.9182], ["Sn", 0.7766, 0.9747, 0.4555], ["O", 0.3495, 0.5498, 0.9124], ["O", 0.238, 0.2937, 0.2425], ["O", 0.3381, 0.9484, 0.3962], ["O", 0.0037, 0.3938, 0.8143], ["O", 0.8926, 0.7494, 0.1365], ["O", 0.4065, 0.1135, 0.8598], ["Sc", 0.4475, 0.0861, 0.0508], ["Sn", 0.9086, 0.7819, 0.9596], ["Sn", 0.6957, 0.0653, 0.9652], ["O", 0.5248, 0.5396, 0.399], ["O", 0.9815, 0.0201, 0.732], ["O", 0.0747, 0.4857, 0.5922], ["O", 0.9498, 0.0336, 0.4455], ["Sn", 0.244, 0.1367, 0.7762], ["O", 0.2, 0.9605, 0.8268], ["Sc", 0.6752, 0.537, 0.8581], ["Sn", 0.0778, 0.8688, 0.7287], ["O", 0.3398, 0.1049, 0.6338], ["O", 0.8627, 0.827, 0.4126], ["O", 0.3085, 0.5774, 0.6606], ["O", 0.1724, 0.4149, 0.9936], ["Sn", 0.9924, 0.4482, 0.9755], ["Sc", 0.4393, 0.3097, 0.9015], ["O", 0.5561, 0.6887, 0.7786], ["Sn", 0.8351, 0.7284, 0.5585], ["Sc", 0.5785, 0.487, 0.2377], ["Sc", 0.5086, 0.063, 0.7241], ["O", 0.407, 0.4712, 0.1819], ["O", 0.0797, 0.0768, 0.109], ["Sc", 0.4184, 0.2718, 0.2362], ["Sn", 0.2809, 0.533, 0.0697], ["O", 0.7829, 0.161, 0.0876], ["Sc", 0.4121, 0.2764, 0.5733], ["O", 0.4405, 0.7236, 0.4975], ["O", 0.2436, 0.6007, 0.4127], ["Sn", 0.3876, 0.5378, 0.5118], ["Sn", 0.3561, 0.6872, 0.7971], ["O", 0.3176, 0.3121, 0.7592], ["O", 0.1356, 0.976, 0.5858], ["O", 0.3926, 0.8395, 0.6928], ["Sn", 0.7369, 0.6704, 0.1292], ["Sc", 0.1488, 0.3831, 0.7222], ["O", 0.8413, 0.9536, 0.9545], ["O", 0.7123, 0.4999, 0.1237], ["Sc", 0.176, 0.249, 0.0847], ["O", 0.6382, 0.9632, 0.8123], ["O", 0.1449, 0.5353, 0.1898], ["O", 0.4142, 0.7975, 0.9185], ["Sc", 0.5575, 0.805, 0.6253], ["Sc", 0.9836, 0.1278, 0.5926], ["Sn", 0.2883, 0.7735, 0.3619], ["Sc", 0.1769, 0.4242, 0.3344], ["Sc", 0.9339, 0.1398, 0.02], ["Sc", 0.4085, 0.8047, 0.0898], ["O", 0.3632, 0.2518, 0.0517], ["O", 0.9961, 0.2943, 0.0653], ["O", 0.7301, 0.4646, 0.7183], ["O", 0.6593, 0.6793, 0.5436], ["Sc", 0.5057, 0.0386, 0.3788], ["O", 0.008, 0.7663, 0.5855], ["O", 0.6899, 0.6436, 0.2914], ["Sn", 0.9238, 0.4159, 0.5014], ["O", 0.5121, 0.9767, 0.5706], ["O", 0.1764, 0.722, 0.7525], ["O", 0.753, 0.8668, 0.6187], ["O", 0.0727, 0.8376, 0.01], ["Sc", 0.6682, 0.2136, 0.5131], ["O", 0.9016, 0.2882, 0.6218], ["O", 0.32, 0.9598, 0.074], ["O", 0.4274, 0.762, 0.2664], ["O", 0.5717, 0.2094, 0.6595], ["Sn", 0.1637, 0.9855, 0.9972], ["O", 0.7461, 0.6966, 0.9427], ["O", 0.8113, 0.1595, 0.8516], ["Sn", 0.5703, 0.7204, 0.3767], ["O", 0.6799, 0.104, 0.3855], ["O", 0.8453, 0.5644, 0.5233], ["O", 0.1234, 0.2206, 0.6667], ["O", 0.9206, 0.8065, 0.7894], ["O", 0.1591, 0.1569, 0.9229], ["O", 0.8129, 0.4166, 0.9365]]}, "run_times": ["r²SCAN and HSE06 on the channel's crystal in our DFT code (4 atoms): 11 s on 16 vCPUs (Intel Xeon).", "melt, quench and vibrations of the glass with PET-MAD, 6 runs (108 atoms): 2,103 to 2,204 s each on 4 vCPUs (AMD EPYC).", "r²SCAN relaxation of the glass in our DFT code, 6 runs (108 atoms): 97 to 537 s each on 16 vCPUs (AMD EPYC).", "levels of the glass in our DFT code, once with HSE06 and twice with dielectric-dependent PBE0, 6 runs (108 atoms): 332 to 601 s each on 16 vCPUs (AMD EPYC, Intel Xeon).", "melt and quench of the insulator on the channel with PET-MAD, 10 runs (285 atoms): 939 to 1,798 s each on 16 vCPUs (AMD EPYC, Intel Xeon).", "r²SCAN relaxation of the stack in our DFT code, 10 runs (375 atoms): 354 to 692 s each on 16 vCPUs (AMD EPYC, Intel Xeon)."]}